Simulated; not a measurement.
{"formula": "BaSnO3", "space_group": "Pm-3m", "property": "Raman spectrum", "method": {"name": "harmonic modes at Γ, from force constants and Born charges by perturbation theory in r²SCAN", "program": "The DFT code, with our own scripts for the modes and their symmetries", "known_error": "In our tests on 40 insulators, half of 110 measured Raman lines were met within 1.4%, and nine in ten within 7%."}, "notes": ["The values leave out spin–orbit coupling.", "The remaining notes are on the crystal's structure and ground state.", "The gap of an oxide of Zn, Cd, In or tetravalent Sn in r²SCAN is often half the real one."], "values": {"lines_allowed_by_symmetry": 0, "strongest_line_cm-1": null, "strongest_line_percent_of_area": null, "strongest_line_efficiency_1e-9_per_cm_per_sr": 0, "total_efficiency_1e-9_per_cm_per_sr": 0, "lines": [], "optical_modes_by_where_symmetry_allows_them": {"infrared": "3T1u", "neither Raman nor infrared": "T2u"}, "mean_electronic_permittivity": 4.35}, "measured": ["Measured: electronic permittivity 3.3 (cubic perovskite, single crystal).", "Measured: electronic permittivity 3.39 (single crystal, 298 K, melt-grown, ellipsometry).", "Measured: electronic permittivity 4.3 (cubic perovskite, single crystal, 300 K, spectroscopic ellipsometry)."], "structure": {"cell": {"a": 4.131}, "sites": [["Ba", "1a", 0, 0, 0], ["Sn", "1b", 0.5, 0.5, 0.5], ["O", "3c", 0, 0.5, 0.5]], "relaxed_in": "r²SCAN", "starting_structure": "a measured one from the Crystallography Open Database"}, "ground_state": {"method": "r²SCAN", "program": "dft", "energy_above_hull_meV_per_atom": 0, "magnetic_order": "none"}, "notes_on_the_results": {"notes": ["There is no first-order Raman line. Weaker scattering by pairs of phonons isn't calculated.", "A separate calculation of its harmonic spectrum, by frozen waves, found no imaginary mode at its own wavevectors."]}, "run_times": {"this_property": ["r²SCAN DFPT Γ-point phonons, permittivity and Born charges with their ground state (5 atoms, 256 k-points, 256-point k-mesh for the field's response in a reduced basis): 5.0 min on 4 vCPUs (Intel Xeon)."]}}